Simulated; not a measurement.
{"formula": "LiCo5F12", "space_group": "Cmmm", "property": "relaxed structure and formation energy", "method": {"name": "r²SCAN+U (U = 2.3 eV on Co)", "program": "dft", "known_error": "On oxides and halides with a U in our tests, it missed measured formation enthalpies by 0.03 eV per atom and volumes by 1% on average. Its competing phases and elements may have used any of our builds. Put on one zero, their energies agreed within 0.13 meV per atom in nine of ten, but about one magnetic run in fifty ended in another state."}, "notes": ["A learned potential took the relaxation's first steps, and DFT finished it. No distortion of lower symmetry was looked for, except any that an order of spins or orbitals brings, so the crystal may be unstable against one.", "The hull is built from a list of measured and predicted phases of these elements, in the same method. Most of those were relaxed by a learned potential and then loosely by DFT, which in a few left the potential's cell as it was.", "The energies of the metals with a U, and of O₂, F₂ and Cl₂, each have a shift that is fitted to measured formation enthalpies.", "In our tests on fluorides of Cr and Co, the method favoured the metal's higher valence by about 0.2 eV per metal atom, which bears on the energy above the hull.", "The states at the Fermi level are averaged over about 0.1 eV.", "A label such as Co1 counts that element's sites, in the structure's order.", "The formation energy is relative to bcc Li, Co's fitted energy and F₂'s fitted energy.", "Our list of phases has no other structure of this formula, so none was compared.", "r²SCAN+U can choose the wrong magnetic order, or give one to a crystal that really has none."], "caution": "Some of these results are doubtful; see the notes after them.", "values": {"formation_energy_eV_per_atom": -2.404, "energy_above_hull_meV_per_atom": 12, "band_gap_eV": 0.0, "states_at_fermi_level_per_eV_per_atom": 0.39, "unenhanced_sommerfeld_coefficient_mJ_per_K2_per_mol_of_atoms": 0.91, "density_g_per_cm3": 4.34, "volume_Å3_per_atom": 11.27, "magnetic_order": "ferrimagnetic", "kind_of_order_is_decided_in_this_method": true, "net_moment_μB_per_formula_unit": 4.0, "dimensions_of_bonding": 3, "is_polar": false, "nearest_neighbours_Å": {"Co–F": 1.93, "Li–F": 2.04}, "neighbours": {"Li": "6 F (2 at 2.04 and 4 at 2.05 Å) [LiF₆ octahedron, angles 81 to 99°]", "Co1 and Co2": "6 F at 1.99 to 2.06 Å [CoF₆ octahedron, angles 76 to 103°]", "Co3": "6 F (2 at 1.93, 2 at 1.98 and 2 at 2.03 Å) [CoF₆ octahedron, angles 78 to 101°]", "F1 and F3": "3 Co at 1.99 to 2.06 Å", "F2": "2 Co at 1.98 Å and 1 Li at 2.04 Å", "F4": "2 Co at 1.93 and 2.02 Å and 1 Li at 2.05 Å"}, "shortest_distances_of_other_pairs_Å": {"Co–Co": 3.04, "Li–Co": 3.09}, "lowest_mixture_of_other_formulas": [{"formula": "CoF2", "space_group": "P4_2/mnm", "share_of_atoms": 0.5, "formation_energy_eV_per_atom": -2.363, "structure_is_from": "the Materials Project"}, {"formula": "LiCo2F6", "space_group": "P4_2nm", "share_of_atoms": 0.5, "formation_energy_eV_per_atom": -2.469, "structure_is_by_analogy": true}], "energy_above_that_mixture_meV_per_atom": 12}, "structure": {"cell": {"a": 6.512, "b": 6.609, "c": 9.425}, "sites": [["Li", "2a", 0, 0, 0], ["Co", "2c", 0.5, 0, 0.5], ["Co", "4k", 0, 0, 0.3276], ["Co", "4l", 0, 0.5, 0.1613], ["F", "4h", 0.1944, 0, 0.5], ["F", "4i", 0, 0.3084, 0], ["F", "8n", 0, 0.3063, 0.3291], ["F", "8o", 0.2043, 0, 0.166]], "relaxed_in": "r²SCAN+U (U = 2.3 eV on Co)", "before_relaxation": {"source": "a guess, made by putting other elements into another crystal's structure, and relaxing or resizing it with learned potentials", "space_group": "Cmmm", "cell": {"a": 6.483, "b": 6.573, "c": 9.283}, "sites": [["Li", "2a", 0, 0, 0], ["Co", "2c", 0.5, 0, 0.5], ["Co", "4k", 0, 0, 0.3262], ["Co", "4l", 0, 0.5, 0.161], ["F", "4h", 0.1941, 0, 0.5], ["F", "4i", 0, 0.3048, 0], ["F", "8n", 0, 0.3046, 0.3318], ["F", "8o", 0.201, 0, 0.1656]]}}, "notes_on_the_results": {"notes": ["Through its 6 F, Li shares edges with 2 Co, and corners with 8 Co. Through its 6 F, Co1 shares edges with 2 Co, and corners with 8 Co (Co–F–Co 128 to 129°). Through its 6 F, Co2 shares edges with 1 Li and 1 Co, and corners with 8 Co (Co–F–Co 128 to 132°). Through its 6 F, Co3 shares edges with 2 Co, and corners with 4 Li and 4 Co (Co–F–Co 129 to 132°).", "The relaxed crystal is itself among the listed phases, one built by analogy with a form of LiCu₅F₁₂.", "Occupations of the d shells' natural orbitals, out of 1 for each spin, with U = 2.3 eV on Co: Co1, majority 1.00 × 5 and minority 1.00, 0.99, 0.10, 0.08, 0.03; Co2, majority 1.00 × 3, 0.99 × 2 and minority 1.00 × 2, 0.09 × 2, 0.03; Co3, majority 1.00 × 4, 0.99 and minority 1.00, 0.59, 0.17, 0.12, 0.06.", "The electrons with a U may settle in several states, and this is the lowest that a search found in this cell.", "Any gap is under 0.05 eV. Its Fermi level lies about 0.2 eV below a gap of about 2.1 eV, with 1 hole between them for every 18 atoms.", "The crystal comes out as a metal with its U, which suits insulators: a U favours moments, and an order of charges or orbitals that would open a gap can be missed."]}, "run_times": {"relaxation_and_ground_state": ["The learned potential PET-OMat, first guess at the structure, which DFT may not use (18 atoms): 12 s on 4 vCPUs (Intel Xeon).", "r²SCAN+U single point, 17 runs (18 atoms): from 16 s (100 k-points, light settings) to 84 s (100 k-points, spin-polarised, light settings) on 4 vCPUs (Intel Xeon), summing to 12 min.", "r²SCAN+U single point, 24 runs (spin-polarised): from 15 s (18 atoms, 144 k-points, light settings) to 87 s (36 atoms, 64 k-points, light settings) on 16 vCPUs, summing to 15 min.", "r²SCAN+U search for the lowest filling of the orbitals, 2 runs (18 atoms, 16 k-points, spin-polarised, light settings): 26 s to 3.5 min each on 4 vCPUs (Intel Xeon).", "r²SCAN+U relaxation, 3 runs (spin-polarised): from 38 s (36 atoms, 96 k-points, 5 steps) to 40 s (18 atoms, 192 k-points, 5 steps) on 16 vCPUs (Intel Xeon), summing to 2.0 min.", "r²SCAN+U single point with band energies, 2 runs (18 atoms, 432 k-points, spin-polarised): 34 s (bands at 37 k-points) and 43 s (bands at 187 k-points) on 16 vCPUs (Intel Xeon).", "Together these used 5.9 vCPU-hours."]}}